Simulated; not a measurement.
{"formula": "Pr(SO4)Cl", "space_group": "P2_1/c", "property": "surface energy and band edges", "of": {"face": "(1 0 0)", "termination": "half a plane of O, with SO at 1.29 Å beneath it as cut"}, "method": {"name": "r²SCAN on a slab, with HSE06 for the band edges that are marked so", "program": "our DFT code", "known_error": "In our tests on ten faces, ionisation energies were on average 0.4 eV off in HSE06 and 0.8 in r²SCAN, and up to 1.1 and 1.7 too low (MgO), and seven faces' affinities 0.3 and 0.4 eV off on average, and up to 0.9 and 1.2; the surface energy is untested."}, "notes": ["The band edges are the crystal's own, and leave out the face's states in the gap.", "The cut leaves half of one plane on each side, and a face that ends in a whole plane can have very different values.", "The cut breaks 5.7 Pr–O (2.43 Å) bonds per nm², for the two new faces together.", "The band edges leave out the 4f levels of Pr, which may really lie in the gap and set the ionisation energy or the affinity.", "The slab is bare and stoichiometric. A learned potential (PET-OMat) chose its cut and starting positions, from which r²SCAN relaxed it, with its middle held. A reconstruction may have been missed.", "The remaining notes are on the crystal's structure and ground state.", "Pr is calculated as trivalent, with its 4f electrons held in the core, so their moment and levels are left out. Its PAW file is pslibrary's, regenerated with an added f projector that was set by agreement with VASP.", "Pr's filled 4f level can really lie above the anions' bands, and narrow the gap greatly.", "The gap in r²SCAN is usually too narrow, unless a real 4f level lies inside it."], "values": {"surface_energy_J_per_m2": 0.42, "ionisation_energy_eV": 8.82, "electron_affinity_eV": 3.48, "ionisation_energy_hse06_eV": 9.46, "electron_affinity_hse06_eV": 3.2, "gap_at_face_eV": 5.19, "filled_surface_states_above_valence_top_eV": 0.14, "tensile_surface_stress_averaged_over_directions_N_per_m": 0.7, "outer_atoms_move_out_from_slab_middle_A": {"O": 0.02}}, "structure": {"cell": {"a": 6.702, "b": 8.12, "c": 8.584, "beta": 114.07}, "sites": [["Pr", "4e", 0.1141, 0.1954, 0.2243], ["S", "4e", 0.278, 0.583, 0.0652], ["Cl", "4e", 0.2324, 0.0358, 0.9717], ["O", "4e", 0.1273, 0.6854, 0.112], ["O", "4e", 0.1768, 0.5821, 0.8726], ["O", "4e", 0.2892, 0.0877, 0.6236], ["O", "4e", 0.494, 0.6573, 0.1266]], "relaxed_in": "r²SCAN", "starting_structure": "a calculated one from the Materials Project", "slab": {"atoms": 84, "thickness_A": 18.4, "surface_cell": {"a": 8.12, "b": 8.58, "gamma": 90.0}}}, "ground_state": {"method": "r²SCAN", "program": "our DFT code", "energy_above_hull_meV_per_atom": 0, "magnetic_order_without_4f_moments": "none"}, "run_times": {"this_property": ["The learned potential PET-OMat, first guess at the structure, which DFT may not use (28 atoms): 11 s on 4 vCPUs (AMD EPYC).", "The learned potential PET-OMat, screening and relaxations of candidate slabs, 3 runs (at most 128 atoms): from 2.6 min (1 face) to 13 min (13 faces) on 16 vCPUs, summing to 19 min.", "Our DFT code, r²SCAN relaxation in a fixed cell, 8 runs (cell with vacuum): from 30 s (56 atoms, 6 k-points, 9 steps) to 96 s (140 atoms, 4 k-points, 7 steps) on 16 vCPUs, summing to 6.5 min.", "Our DFT code, r²SCAN single point, 11 runs (cell with vacuum): from 10 s (56 atoms, 4 k-points) to 58 s (140 atoms, 4 k-points) on 16 vCPUs (AMD EPYC), summing to 4.7 min.", "Our DFT code, r²SCAN single point, 4 runs: from 18 s (28 atoms, 3×3×3 k-mesh) to 40 s (56 atoms, 4 k-points, cell with vacuum) on 4 vCPUs, summing to 1.7 min.", "Our DFT code, r²SCAN single point with band energies, 4 runs (cell with vacuum): from 57 s (84 atoms, 9 k-points, bands at 20 k-points) to 2.6 min (140 atoms, 4 k-points, bands at 14 k-points) on 16 vCPUs (AMD EPYC), summing to 5.8 min.", "Our DFT code, r²SCAN single point with band energies (28 atoms, 20 k-points, bands at 1 k-point): 11 s on 4 vCPUs (Intel Xeon).", "Our DFT code, HSE06 single point with band energies (28 atoms, 20 k-points, bands at 2 k-points): 3.3 min on 16 vCPUs (AMD EPYC).", "Our DFT code, HSE06 single point (84 atoms, 4 k-points, cell with vacuum): 92 min on 32 vCPUs (AMD EPYC).", "Our DFT code, HSE06 single point, 3 runs (56 atoms, 4 k-points, cell with vacuum): 11 to 56 min each on 16 vCPUs (AMD EPYC), summing to 81 min.", "Together these used 81 vCPU-hours.", "These runs were for 4 cuts of its faces together."]}}